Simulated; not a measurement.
{"formula": "LaNiF5", "space_group": "C2/c", "property": "electric field gradients and quadrupole couplings", "method": {"name": "r²SCAN+U (U = 2.4 eV on Ni)", "program": "our DFT code", "known_error": "In our tests on 74 crystals, none a known magnet or with a U, 83 quadrupole couplings lay typically 10% from the measured ones, but small ones can be far off, and in four salts with nearly degenerate d orbitals Fe's Mössbauer splittings were mostly 1.6 to 3 times too large."}, "notes": ["The gradients are for atoms at rest. Vzz is the tensor's principal value of largest size. A coupling is the size of eQVzz/h, for the isotope's tabulated quadrupole moment Q (Stone, IAEA, INDC(NDS)-0833, 2021). A site's number counts its element's sites in the structure's order.", "The gradient at Ni is less sure than the known error says. In our repeats of gradients over 0.3 × 10²¹ V/m² that passed our other checks, our DFT code's and VASP's sizes differed by over a quarter at 17 of 48 sites of Ni and 12 of 44 of Ir, against 4% of all others.", "The gradients are those of the magnetic state, whose order, uneven filling of the orbitals or slight distortion can give a site a gradient or an asymmetry that the structure's symmetry forbids. Where it makes a site's atoms differ, the largest is given. An NQR line leaves out the hyperfine field of that order, which would split it.", "The remaining notes are on the crystal's structure and ground state.", "In our tests on five chlorides and bromides, the gap in r²SCAN with a U was up to 1.5 eV too narrow. We have tested no fluoride, whose gap may be several eV too narrow.", "r²SCAN+U can choose the wrong magnetic order, or give one to a crystal that really has none."], "structure": {"cell": {"a": 9.32, "b": 6.682, "c": 7.938, "beta": 115.23}, "sites": [["La", "4e", 0, 0.442, 0.25], ["Ni", "4a", 0, 0, 0], ["F", "4e", 0, 0.0798, 0.25], ["F", "8f", 0.0108, 0.3007, 0.9694], ["F", "8f", 0.2315, 0.022, 0.6181]], "relaxed_in": "r²SCAN+U (U = 2.4 eV on Ni)", "starting_structure": "a calculated one from the Alexandria database"}, "values": {"sites": {"La": {"Vzz_1e21_V_per_m2": -7.28, "asymmetry": 0.3, "Vzz_axis": "towards a neighbouring F", "isotope": "139La", "quadrupole_coupling_size_MHz": 36.3, "highest_NQR_line_MHz": 7.7}, "Ni": {"Vzz_1e21_V_per_m2": -4.63, "asymmetry": 0.19, "isotope": "61Ni", "quadrupole_coupling_size_MHz": 18.1, "highest_NQR_line_MHz": 9.12}, "F1": {"Vzz_1e21_V_per_m2": 7.69, "asymmetry": 0.72}, "F2": {"Vzz_1e21_V_per_m2": 4.93, "asymmetry": 0.78}, "F3": {"Vzz_1e21_V_per_m2": 7.0, "asymmetry": 0.08}}}, "ground_state": {"method": "r²SCAN+U", "program": "our DFT code", "energy_above_hull_meV_per_atom": 108, "magnetic_order": "antiferromagnetic"}, "run_times": {"this_property": ["Our DFT code, r²SCAN+U single point with electric field gradients (14 atoms, 196 k-points, spin-polarised): 43 s on 16 vCPUs (AMD EPYC)."]}}